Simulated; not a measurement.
{"formula": "HfPd4Au4", "space_group": "I4/mmm", "property": "band gap", "method": {"name": "HSE06, without phonons or spin–orbit coupling", "program": "dft", "known_error": "In our tests HSE06 closed several narrow gaps, of up to 0.3 eV, and an optical one of 0.75 eV. A zero can also be false where the real crystal has a lower symmetry."}, "structure": {"cell": {"a": 8.716, "c": 3.904}, "sites": [["Hf", "2a", 0, 0, 0], ["Pd", "8h", 0.3389, 0.3389, 0], ["Au", "8i", 0.3293, 0, 0]], "relaxed_in": "r²SCAN", "starting_structure": "a calculated one, made by putting other elements into a structure from the Materials Project or the Crystallography Open Database and relaxing it with the learned potential PET-OMat"}, "values": {"band_gap_eV": 0.0, "band_gap_with_spin_orbit_eV": null}, "ground_state": {"method": "r²SCAN", "program": "dft", "energy_above_hull_meV_per_atom": 0, "band_gap_eV": 0.0, "band_gap_with_spin_orbit_eV": 0.0, "magnetic_order": "none"}, "notes_on_the_results": {"notes": ["HSE06 with spin–orbit coupling wasn't run, since so plain a metal would have no gap with it either."]}, "run_times": {"this_property": ["HSE06 single point with band energies (9 atoms, 162 k-points, bands at 6 k-points): 34 s on 16 vCPUs (Intel Xeon)."]}}